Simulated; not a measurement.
{"formula": "Zr2AuP", "space_group": "R-3m", "property": "Mössbauer parameters", "of": {"nucleus": "197Au"}, "method": {"name": "r²SCAN", "program": "dft", "known_error": "Those of linear gold(I) were 11 to 38% too small, and those of square-planar gold(III) up to 1.9 mm/s off, most of all where the measured one is near zero."}, "notes": ["Spin–orbit coupling is left out, which can move the gradients at and beside Au. In our tests it moved some heavy elements' by next to nothing, and Bi's in Bi₂Se₃ by over half.", "The line was fitted to shifts from −1.47 to +2.45 mm/s, so one outside that range may be further off."], "structure": {"cell": {"a": 3.653, "c": 20.812}, "sites": [["Zr", "6c", 0, 0, 0.2379], ["Au", "3a", 0, 0, 0], ["P", "3b", 0, 0, 0.5]], "relaxed_in": "r²SCAN", "starting_structure": "a calculated one from the Alexandria database"}, "values": {"sites": {"Au": {"isomer_shift_mm_per_s": null, "quadrupole_splitting_mm_per_s": -2.9, "Vzz_1e21_V_per_m2": -27.4, "asymmetry": 0, "Vzz_axis": "along c"}}}, "ground_state": {"method": "r²SCAN", "program": "dft", "energy_above_hull_meV_per_atom": 83, "magnetic_order": "none"}, "notes_on_the_results": {"notes": ["The parameters are for atoms at rest. Velocities are for the γ ray of 77.3 keV. The splitting has the sign of eQVzz, for the ground level's tabulated quadrupole moment Q of +547 mb (Stone, IAEA, INDC(NDS)-0833, 2021).", "At Au the isomer shift comes out as +7.18 mm/s.", "By Löwdin's projections in the DFT code, Au's d orbitals hold 9.59 electrons, and dxy + dx²−y² − (dxz + dyz)/2 − dz² is +0.06, with z along the axis of Vzz. These counts move charge from anions to cations, so they compare only between sites with like neighbours, and to about 0.03 electron. A positive imbalance makes Vzz more positive, but uneven p orbitals, which aren't counted, often outweigh it.", "The isomer shift is against a source in Pt, from the density at the nucleus by a straight line that is fitted to the measured shifts of 12 sites. It misses those by nearly a fifth of their range, so the shift isn't given as a value."]}, "run_times": {"this_property": ["r²SCAN single point with electric field gradients (4 atoms, 16,384 k-points): 96 s on 4 vCPUs (Intel Xeon).", "r²SCAN single point with electric field gradients on a coarser k-mesh as a check (4 atoms, 5,324 k-points): 56 s on 4 vCPUs (Intel Xeon).", "r²SCAN single point (4 atoms, 2,916 k-points): 26 s on 4 vCPUs (Intel Xeon).", "Together these used 12 vCPU-minutes."]}}